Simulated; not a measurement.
{"formula": "CaB2C", "space_group": "P4_2/mbc", "property": "Bader charges", "method": {"name": "r²SCAN, with Bader's analysis of the density", "program": "our DFT code", "known_error": "In our tests on over 100 crystals, our DFT code's and VASP's mean charges of an element differed by 0.01 e in the median, and by about 0.3 e at most, in perchlorates, where our DFT code's match a calculation with all the electrons."}, "notes": ["Sites are numbered by element in the order of the structure's list, and are given only where an element's atoms differ by 0.05 e or more.", "A Bader charge is not an oxidation state: in a salt it's usually smaller, and in an alloy it also counts how the atoms share the space.", "Our own script averages the atoms' charges, and gives any maximum of the density on a bond between two like atoms of a non-metal or metalloid to those atoms.", "Electrons between the atoms, as in an electride, count as an atom's unless the density has a maximum there."], "values": {"mean_charges_e": {"Ca": 1.4, "B": 0.55, "C": -2.49}, "charges_of_unlike_sites_e": {"B1": 0.86, "B2": 0.24}, "mean_basin_volumes_Å3": {"Ca": 12.0, "B": 8.1, "C": 15.9}}, "structure": {"cell": {"a": 6.757, "c": 7.749}, "sites": [["Ca", "8g", 0.1853, 0.6853, 0.25], ["B", "8h", 0.0352, 0.1502, 0], ["B", "8h", 0.0977, 0.4045, 0], ["C", "8h", 0.1766, 0.959, 0]], "relaxed_in": "r²SCAN", "starting_structure": "a calculated one from the Alexandria database"}, "ground_state": {"method": "r²SCAN", "program": "our DFT code", "energy_above_hull_meV_per_atom": 68, "magnetic_order": "none"}, "run_times": {"this_property": ["Our DFT code, r²SCAN single point with Bader charges (32 atoms, 256 k-points): 22 s on 16 vCPUs (AMD EPYC)."]}}